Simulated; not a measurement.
{"material": "amorphous SiO₂/largely crystalline HfO₂ with an oxide layer of 75% Sc and 25% Nb", "family": "dipole layers between amorphous silica and largely crystalline hafnia", "design": {"dopant": "Sc", "codopant": "Nb", "share": 25}, "added_cations_1e14_per_cm2": {"Nb": 1.81, "Sc": 5.44}, "method": "Learned potentials made this structure. NEP89 quenched the two films, and PET-MAD relaxed them, and then, with every mass set to 25 u, melted the middle of the stack at 5000 K, held it at 3200 K for 4.5 ps, cooled it to 1400 K in 9 ps and then to 100 K, and relaxed it. r²SCAN at 500 eV (PAW, Γ point, dipole correction) then relaxed it for up to 12 steps, towards 0.12 eV/Å. Atoms tagged 0 stayed where the potentials put them, and those tagged 2 moved as one body. The undoped stacks' and crystalline oxides' values were calculated beforehand in the DFT code, with the same PAW files. A threshold shift is the vacuum step of a blank, which is the same stack with a layer of HfO₂, less this stack's.", "check_against_measurements": "This method missed its check: for six elements, differences between mean shifts were 0.32 V off, where 0.25 was allowed and predicting no change gives 0.44. That supports a large change's direction, and not its size. The other quantities are unchecked. No measured shift was compared for Nb. Measured with Sc alone, in other stacks: −0.05 V for a whole film of its oxide, with fixed charge taken out (Adachi et al., ECS Transactions 11(4), 157, 2007).", "limits": "There is no silicon channel, gate metal or fixed charge, and the layer was put at the interface by hand. The potentials have no explicit long-range electrostatics. PET-MAD's energies favour large dipoles more than r²SCAN's do, so it probably exaggerates differences between layers. The slab's free faces can set its gap. The melt's height is fixed by an assumed volume for each oxide, which the added thickness mostly repeats.", "note": "This is one small glass. Its step scatters from glass to glass by 0.6 to 1.2 V, depending on the layer, so only the mean of many is a prediction. A state's shares are as the DFT code divides it among the atoms, and another division would give other shares.", "zero_of_the_shifts": "The blank only adds HfO₂ to HfO₂, which should shift nothing, yet its vacuum step lies 0.26 ± 0.05 V from that of the stack with no layer, for an unknown cause. So the zero of these shifts is unsure by about that much, and those from the blank were mostly more negative than the measured ones. This layer's mean shift is negative from the blank and positive from the stack with no layer, so the calculation doesn't show which way it moves a threshold.", "threshold_shift_of_all_cells_V": {"mean": -0.209, "standard_error": 0.058, "cells": 128, "mean_from_the_stack_with_no_layer": 0.055}, "r2SCAN": {"vacuum_step_hafnia_less_silica_eV": -0.417, "slab_gap_eV": 3.724, "highest_filled_state_shares": {"Si": 0.0, "O": 0.94, "Hf": 0.05, "Sc": 0.0, "Nb": 0.0}, "lowest_empty_state_shares": {"Si": 0.01, "O": 0.31, "Hf": 0.07, "Sc": 0.02, "Nb": 0.59}, "threshold_shift_V": 0.021, "largest_force_left_eV_per_angstrom": 0.104, "dopants": {"Nb": {"effective_coordination_number": 4.98, "oxygen_bond_angstrom": 1.94, "share_of_its_oxygens_on_Si": 0.36, "share_of_its_oxygens_on_Hf": 0.45}, "Sc": {"effective_coordination_number": 5.28, "oxygen_bond_angstrom": 2.098, "share_of_its_oxygens_on_Si": 0.28, "share_of_its_oxygens_on_Hf": 0.72}}, "Si_O_Si_bridges": 43, "oxygens_on_one_Si": 10, "O_O_bonds": 0}, "structure_from_the_learned_potentials": {"cell_angstrom": [10.5, 10.5, 30.0], "elements": "Si O O Si Si Si Si O O Si Si O Si O O O O O O Si O O Si O O O O Si O Si O Si O O O O O O Si O O O Si O Si O Si Si O Si O Si Si O O Si O O O O O O O Si O Si O O O O O O O O O O Hf O O O O O O Hf Hf O Hf Hf Hf Hf O Hf O O Hf Hf Hf O O O O O O Hf Hf O O O O O O O Hf O O Hf O O O O O Hf O Hf O O O O O O O Hf O Hf O Hf Hf O O O Hf O Hf Hf O Sc O O Nb O O O Sc O O O Sc O O Sc Nb O Sc O Sc O", "tags": "1110011111001010100011011001101010001010101110000111001010011011011101011112112112111111121112112111212211211121221112212111221212211211211122111111111111111111111111", "positions_angstrom": [[8.268, 10.317, 13.833], [4.608, 5.02, 10.458], [3.342, 9.376, 11.95], [3.596, 3.694, 6.647], [5.059, 10.08, 8.466], [9.309, 3.625, 11.986], [3.651, 7.639, 13.838], [9.115, 10.279, 12.431], [8.841, 0.775, 14.988], [1.821, 9.378, 12.49], [6.963, 6.134, 8.234], [6.933, 4.547, 8.524], [9.7, 9.548, 11.089], [4.485, 0.013, 5.256], [3.955, 7.49, 10.267], [4.47, 0.942, 7.77], [2.261, 2.896, 13.007], [0.477, 1.61, 7.913], [4.698, 9.013, 7.319], [1.615, 8.083, 7.105], [3.88, 6.518, 12.676], [10.365, 5.911, 9.338], [4.222, 6.594, 6.599], [10.143, 2.368, 12.653], [8.298, 3.418, 10.74], [10.227, 4.294, 7.256], [6.672, 10.283, 8.633], [4.433, 8.892, 10.885], [4.974, 8.586, 14.022], [5.058, 1.201, 6.253], [0.019, 4.555, 11.488], [3.952, 9.093, 5.855], [9.983, 10.482, 9.778], [4.401, 7.62, 5.319], [2.312, 8.982, 5.896], [0.42, 6.954, 7.033], [6.083, 5.4, 15.044], [8.428, 6.353, 7.531], [4.459, 3.55, 9.757], [5.656, 6.439, 7.342], [0.65, 8.875, 11.505], [4.059, 3.789, 8.194], [3.773, 2.65, 12.408], [3.518, 2.709, 10.789], [7.311, 3.272, 9.459], [4.502, 2.638, 5.802], [7.608, 0.792, 7.734], [0.862, 3.185, 7.731], [8.03, 2.126, 8.606], [7.199, 7.707, 11.022], [2.134, 8.291, 13.68], [0.87, 4.962, 10.183], [9.959, 5.845, 7.772], [2.048, 3.235, 6.63], [8.625, 8.417, 10.712], [10.395, 0.1, 8.167], [6.867, 6.919, 9.64], [1.39, 3.783, 9.157], [3.802, 5.15, 5.998], [4.226, 10.022, 9.789], [4.202, 1.183, 12.985], [8.996, 0.065, 7.305], [0.772, 6.199, 14.804], [3.645, 6.14, 11.083], [0.916, 9.347, 7.906], [1.041, 1.885, 13.346], [5.861, 2.751, 9.918], [5.994, 8.82, 11.252], [6.688, 1.162, 6.418], [2.12, 5.737, 10.815], [2.917, 7.122, 7.514], [7.219, 6.864, 12.384], [0.083, 5.732, 19.811], [0.493, 6.604, 17.465], [9.75, 9.313, 17.837], [6.698, 0.293, 24.744], [7.06, 5.767, 17.032], [4.057, 2.117, 17.915], [8.628, 6.07, 23.104], [0.788, 8.529, 20.018], [7.945, 7.444, 18.151], [9.892, 4.029, 22.362], [0.029, 4.075, 16.473], [1.596, 0.289, 16.167], [9.772, 7.487, 18.927], [3.773, 5.372, 20.195], [6.553, 3.732, 14.216], [2.671, 8.913, 19.38], [0.079, 2.395, 21.388], [5.225, 5.87, 23.613], [9.086, 7.522, 20.934], [5.613, 2.366, 21.585], [8.64, 10.079, 20.306], [3.538, 9.461, 23.572], [7.658, 3.394, 19.092], [10.297, 5.969, 21.812], [7.564, 7.648, 22.398], [3.425, 7.873, 21.073], [4.977, 3.597, 12.925], [6.176, 3.944, 20.296], [6.61, 4.871, 24.587], [4.876, 8.822, 18.942], [0.33, 7.57, 22.868], [5.458, 9.912, 23.553], [2.464, 1.629, 19.112], [6.436, 8.36, 20.892], [7.372, 2.736, 22.654], [3.254, 0.193, 20.445], [6.048, 6.188, 21.82], [6.249, 7.656, 16.337], [1.95, 2.533, 22.488], [1.341, 3.319, 19.873], [2.702, 0.604, 22.316], [6.023, 7.94, 23.724], [8.484, 4.971, 18.317], [6.621, 10.061, 19.884], [8.302, 1.959, 17.674], [6.343, 0.325, 21.936], [4.584, 4.156, 22.59], [0.861, 1.807, 14.965], [3.471, 6.601, 24.116], [2.905, 4.16, 21.582], [3.834, 2.719, 20.381], [9.492, 0.607, 18.76], [8.506, 9.327, 23.015], [9.85, 0.861, 22.459], [8.118, 3.692, 15.575], [8.862, 2.457, 24.693], [3.442, 7.113, 15.389], [1.798, 5.696, 22.081], [4.418, 1.347, 23.14], [0.827, 4.634, 18.2], [9.118, 2.408, 20.04], [8.14, 0.985, 23.574], [5.699, 2.08, 15.2], [10.14, 9.381, 21.704], [8.264, 4.112, 23.789], [0.687, 0.734, 20.202], [2.483, 10.41, 17.981], [5.462, 6.008, 18.384], [2.421, 7.728, 22.871], [1.416, 9.66, 22.62], [5.099, 6.946, 20.153], [4.498, 4.096, 18.713], [3.292, 10.477, 15.269], [5.991, 1.519, 17.274], [1.411, 0.359, 12.943], [8.083, 8.875, 14.573], [1.532, 7.342, 15.979], [0.79, 9.031, 15.767], [7.32, 10.296, 18.038], [5.605, 10.257, 16.251], [9.512, 2.325, 16.087], [2.758, 7.845, 17.678], [2.718, 4.517, 17.821], [6.199, 3.686, 17.574], [7.936, 8.893, 16.718], [8.427, 4.265, 13.19], [6.731, 0.252, 13.465], [4.575, 8.523, 16.821], [5.088, 0.36, 14.436], [6.218, 1.539, 19.655], [6.824, 7.277, 14.274], [8.402, 6.502, 15.592], [9.554, 5.102, 14.969], [0.552, 1.515, 17.593]]}, "structure_after_r2SCAN": {"cell_angstrom": [10.5, 10.5, 30.0], "elements": "Si O O Si Si Si Si O O Si Si O Si O O O O O O Si O O Si O O O O Si O Si O Si O O O O O O Si O O O Si O Si O Si Si O Si O Si Si O O Si O O O O O O O Si O Si O O O O O O O O O O Hf O O O O O O Hf Hf O Hf Hf Hf Hf O Hf O O Hf Hf Hf O O O O O O Hf Hf O O O O O O O Hf O O Hf O O O O O Hf O Hf O O O O O O O Hf O Hf O Hf Hf O O O Hf O Hf Hf O Sc O O Nb O O O Sc O O O Sc O O Sc Nb O Sc O Sc O", "tags": "1110011111001010100011011001101010001010101110000111001010011011011101011112112112111111121112112111212211211121221112212111221212211211211122111111111111111111111111", "positions_angstrom": [[8.143, 10.124, 13.802], [4.557, 4.914, 10.492], [3.236, 9.254, 11.874], [3.596, 3.694, 6.647], [5.059, 10.08, 8.466], [9.244, 3.551, 11.965], [3.506, 7.518, 13.802], [9.031, 10.131, 12.425], [8.737, 0.53, 14.988], [1.718, 9.246, 12.402], [6.963, 6.134, 8.234], [6.933, 4.547, 8.524], [9.629, 9.479, 11.044], [4.485, 0.013, 5.256], [3.949, 7.39, 10.249], [4.47, 0.942, 7.77], [2.164, 2.734, 12.949], [0.477, 1.61, 7.913], [4.698, 9.013, 7.319], [1.615, 8.083, 7.105], [3.835, 6.391, 12.676], [10.343, 5.895, 9.343], [4.222, 6.594, 6.599], [10.049, 2.25, 12.565], [8.222, 3.408, 10.733], [10.227, 4.294, 7.256], [6.672, 10.283, 8.633], [4.381, 8.812, 10.85], [4.823, 8.473, 13.972], [5.058, 1.201, 6.253], [-0.04, 4.483, 11.476], [3.952, 9.093, 5.855], [9.95, 10.463, 9.773], [4.401, 7.62, 5.319], [2.312, 8.982, 5.896], [0.42, 6.954, 7.033], [5.928, 5.181, 14.991], [8.428, 6.353, 7.531], [4.417, 3.472, 9.749], [5.656, 6.439, 7.342], [0.553, 8.747, 11.412], [4.059, 3.789, 8.194], [3.672, 2.49, 12.35], [3.461, 2.584, 10.726], [7.268, 3.257, 9.441], [4.502, 2.638, 5.802], [7.608, 0.792, 7.734], [0.862, 3.185, 7.731], [8.03, 2.126, 8.606], [7.138, 7.666, 11.005], [1.995, 8.135, 13.573], [0.827, 4.932, 10.195], [9.959, 5.845, 7.772], [2.048, 3.235, 6.63], [8.544, 8.377, 10.633], [10.395, 0.1, 8.167], [6.794, 6.901, 9.625], [1.39, 3.783, 9.157], [3.802, 5.15, 5.998], [4.201, 9.961, 9.768], [4.11, 1.014, 12.886], [8.996, 0.065, 7.305], [0.657, 5.975, 14.776], [3.609, 6.057, 11.081], [0.916, 9.347, 7.906], [0.926, 1.743, 13.284], [5.829, 2.692, 9.878], [5.933, 8.766, 11.258], [6.688, 1.162, 6.418], [2.068, 5.704, 10.839], [2.917, 7.122, 7.514], [7.16, 6.772, 12.33], [-0.153, 5.504, 19.763], [0.266, 6.386, 17.422], [9.54, 9.071, 17.769], [6.428, 0.022, 24.676], [6.85, 5.54, 16.986], [3.817, 1.886, 17.834], [8.358, 5.799, 23.036], [0.548, 8.299, 19.96], [7.727, 7.202, 18.096], [9.622, 3.758, 22.295], [-0.154, 3.862, 16.446], [1.416, 0.095, 16.072], [9.542, 7.25, 18.891], [3.533, 5.114, 20.139], [6.427, 3.52, 14.179], [2.425, 8.68, 19.323], [-0.184, 2.13, 21.334], [4.955, 5.599, 23.546], [8.831, 7.259, 20.88], [5.348, 2.105, 21.506], [8.412, 9.807, 20.224], [3.268, 9.19, 23.504], [7.427, 3.139, 19.026], [10.029, 5.698, 21.76], [7.294, 7.377, 22.33], [3.166, 7.62, 21.01], [4.862, 3.436, 12.889], [5.937, 3.685, 20.228], [6.34, 4.6, 24.52], [4.634, 8.592, 18.899], [0.06, 7.3, 22.8], [5.188, 9.641, 23.486], [2.225, 1.389, 19.026], [6.218, 8.085, 20.796], [7.102, 2.465, 22.587], [2.993, -0.05, 20.38], [5.768, 5.928, 21.754], [6.061, 7.452, 16.266], [1.68, 2.262, 22.421], [1.086, 3.078, 19.819], [2.432, 0.334, 22.249], [5.753, 7.67, 23.656], [8.26, 4.715, 18.269], [6.388, 9.798, 19.805], [8.083, 1.715, 17.609], [6.073, 0.054, 21.869], [4.314, 3.886, 22.523], [0.701, 1.651, 14.891], [3.201, 6.33, 24.048], [2.638, 3.896, 21.512], [3.584, 2.472, 20.296], [9.272, 0.364, 18.697], [8.236, 9.056, 22.948], [9.58, 0.59, 22.391], [7.95, 3.513, 15.561], [8.592, 2.186, 24.626], [3.282, 6.985, 15.344], [1.528, 5.425, 22.014], [4.148, 1.076, 23.073], [0.611, 4.419, 18.173], [8.85, 2.131, 19.994], [7.87, 0.715, 23.507], [5.551, 1.877, 15.153], [9.871, 9.108, 21.66], [7.994, 3.842, 23.721], [0.45, 0.504, 20.117], [2.267, 10.162, 17.893], [5.237, 5.781, 18.32], [2.151, 7.458, 22.804], [1.146, 9.389, 22.552], [4.838, 6.699, 20.1], [4.271, 3.86, 18.646], [3.083, 10.367, 15.129], [5.769, 1.283, 17.224], [1.288, 0.225, 12.844], [7.918, 8.673, 14.512], [1.367, 7.123, 15.974], [0.657, 8.81, 15.711], [7.088, 10.029, 17.962], [5.331, 10.059, 16.201], [9.334, 2.122, 16.061], [2.562, 7.566, 17.658], [2.492, 4.3, 17.77], [5.978, 3.446, 17.513], [7.788, 8.643, 16.654], [8.354, 4.136, 13.192], [6.628, 0.114, 13.441], [4.399, 8.291, 16.813], [4.937, 0.164, 14.363], [5.97, 1.278, 19.576], [6.672, 7.068, 14.223], [8.22, 6.321, 15.569], [9.403, 4.93, 14.968], [0.336, 1.286, 17.524]]}, "run_times": ["melt and quench of 2 cells with the learned potential PET-MAD, 64 runs (166 atoms): 2,977 to 4,756 s each on 4 vCPUs (AMD EPYC, Intel Xeon).", "r²SCAN relaxation, 128 runs (166 atoms): 106 to 1,069 s each on 16 vCPUs (AMD EPYC, Intel Xeon).", "HSE06 single point, 4 runs (166 atoms): 467 to 502 s each on 16 vCPUs (AMD EPYC)."]}